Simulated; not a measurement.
{"formula": "MgNi2Ge2", "space_group": "I4/mmm", "property": "orbital make-up of the electronic states", "method": {"name": "r²SCAN, with Löwdin's projections of the states", "program": "our DFT code", "known_error": "In our tests on 61 crystals, our DFT code and VASP agreed within 0.05 eV on a centre and 1 point on a share nine times in ten, but another choice of orbitals often changes a share by 10 to 60% of itself, and typically moves a centre by 0.1 eV, or by 0.3 for an early metal's d and 0.7 for a metal's p."}, "notes": ["Our DFT code projects the states on free atoms' orbitals, made orthogonal by Löwdin's method, and our own script averages over energy, so counts and shares are approximate.", "A shell's centre is the mean energy of the middle 80% of its filled states, over all its element's atoms, and its marks are the means around their 10% and 90% points. Its count includes its share of the bonds, so a formally empty shell has one too.", "Energies are from the Fermi level, and states are counted down to −12 eV, or −17 for Ge 4s and Ge 4p. A shell may have gaps between its marks, so its centre is a mean and needn't be a level. Weight in a distant band can pull a mark far out, and the centre too.", "Densities of states are of both spins, and are converged to about 5%, except beside narrow peaks and in dips. Those at the Fermi level are averaged over about 0.1 eV, so beside a steep edge they take in its tail.", "The rest of the states lies in shells that aren't named, such as most elements' outer s, or in no orbital, as between the atoms. Most metals' empty p shells aren't projected on, so their neighbours' counts and shares take in part of that weight."], "values": {"filled_shells": {"Ni 3d": {"electrons_per_atom": 8.9, "centre_eV": -2.3, "lower_mark_eV": -3.8, "upper_mark_eV": -1.0}, "Ge 4s": {"electrons_per_atom": 1.5, "centre_eV": -9.51, "lower_mark_eV": -11.6, "upper_mark_eV": -4.2}, "Ge 4p": {"electrons_per_atom": 3.4, "centre_eV": -3.95, "lower_mark_eV": -7.2, "upper_mark_eV": -1.1}}, "states_at_the_fermi_level_per_eV_per_atom": 0.52, "mean_states_per_eV_per_atom_in_ranges_from_the_fermi_level": {"−1.5 to 0 eV": 0.56, "−0.3 to 0 eV": 0.59, "0 to 0.3 eV": 0.47, "0 to 1.5 eV": 0.37}, "shares_at_the_fermi_level_percent": {"Ni 3d": 52, "Ge 4p": 33, "Ge 4s": 3, "the rest": 12}, "states_at_the_fermi_level_per_eV_per_atom_of_its_element": {"Ni 3d": 0.67, "Ge 4s": 0.044, "Ge 4p": 0.42}}, "structure": {"cell": {"a": 3.905, "c": 9.898}, "sites": [["Mg", "2a", 0, 0, 0], ["Ni", "4d", 0, 0.5, 0.25], ["Ge", "4e", 0, 0, 0.3772]], "relaxed_in": "r²SCAN", "starting_structure": "a calculated one from the Alexandria database"}, "ground_state": {"method": "r²SCAN", "program": "our DFT code", "energy_above_hull_meV_per_atom": 101, "magnetic_order": "none"}, "notes_on_the_results": {"notes": ["Within 1.5 eV of the Fermi level the density of states, per eV and atom and averaged over about 0.1 eV, is highest (0.74) at −1.20 eV. Within 1.5 eV of the Fermi level it is lowest (0.23) at the upper end of that range."]}, "run_times": {"this_property": ["Our DFT code, r²SCAN single point with density of states (5 atoms, 10×10×10 k-mesh, 18×18×18 k-mesh for the density of states): 46 s on 4 vCPUs (Intel Xeon)."]}}